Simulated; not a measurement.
{"material": "A free film of rutile (P4₂/mnm) GeO2 with (101) faces, 6 layers of cations thick, with its lattice free, bare", "series": ["A free film of rutile (P4₂/mnm) GeO2 with (101) faces, 6 layers of cations thick, bare. What changes is the strain.", "A free film of a compound in the phase rutile (P4₂/mnm) with (101) faces, 6 layers of cations thick, with its lattice free, bare. What changes is the compound."], "method": "Plane-wave PAW DFT in VASP 6.6.1, with static nuclei and a 600 eV cutoff, on a neutral periodic film of Ge12O24 with 14 Å of vacuum and a dipole correction. It was cut from the crystal's r²SCAN+rVV10 structure (indexed on a cell of 4.404, 4.404 and 2.875 Å at 90.0°, 90.0° and 90.0°), with a face of 4.404 × 5.259 Å at 90.0°. Energies are on a 2×3 k-mesh that is shifted off Γ. Levels are on a 4×4 one with Γ, which can miss a band's edge, and so are HSE06's energies, as differences from r²SCAN+rVV10's. One-shot HSE06 is HSE06's energy and levels on r²SCAN+rVV10's orbitals, without self-consistency. There is no vibrational energy, substrate or electrode. It began as the film that was found at that lattice with the help of the learned potential PET-MAD, whose search is in its own record, and r²SCAN+rVV10 then relaxed its atoms and its face's cell, with steps from PET-MAD. Areas are those before that, and its bonds are compared with the crystal's with that strain undone. Every atom was free, with no symmetry. The other functionals' values are single points on that structure and on its crystal's. By our own marks, a film keeps its phase if at most a twentieth of its middle layers' bonds break, as few are new, and as vectors they lie within 0.35 Å of the crystal's on average. A bond that moves by over 1.2 Å counts as broken.", "known_errors": ["r²SCAN+rVV10's bare surface energies, as means over Wulff shapes, against 17 measured on oxides, nearly all by calorimetry on powders: 28% off on average (our mark is 25%), and 7 are too large in size; the changes between them are 79% off (mark 50%), and 37 of 49 go the right way. This missed our marks. The measurements disagree too: monoclinic ZrO2 has 3.45 J/m² by its heat of solution (Radha et al., 2009), and 1.93 by that of adsorbing water (Drazin and Castro, 2015).", "r²SCAN+rVV10's shifts of the outer atoms, against 18 from diffraction on TiO2, Al2O3, MgO and ZnO: 64% off on average (our mark is 40%), and 12 are too large in size; 16 of 18 have the right sign. This missed our marks.", "The crystals' ionisation energies in HSE06, one-shot or self-consistent, against 9 from photoemission on oxides and GaN: 7% off on average (our mark is 10%), and 3 are too large in size; the changes between them are 71% off (mark 50%), and 24 of 27 go the right way. This missed our marks.", "A search with twice the effort, from another seed, found a lower form, by over 0.02 J/m², in 0 of 40 bare films that keep their phase. The largest gain was 0.00 J/m², or 0% of their mean surface energy.", "The records give the forms so found, but a film with no such start may have missed as much.", "In PBEsol, Quantum ESPRESSO's energies for each area differ from VASP's by 1.1% on average, in 82 of our bare films.", "On average over the 15 of our bare GeO2 films that had both, one-shot HSE06 differs from self-consistent HSE06 by 0.5% in the energy for each area, +0.01 eV (+0.1%) in the ionisation energy and -0.02 eV (-0.6%) in the gap."], "thickness_at_the_crystal's_density_nm": 1.44, "r²SCAN+rVV10_phase": "Of the 36 bonds that its middle has as cut, it has broken 0, and it has made 0 new. As vectors they lie 0.03 Å from the crystal's. The coordination there is 6.0. So it keeps its phase.", "energies": {"about": "The film's energy over that of its crystal, for the area of its two faces, so it's their mean.", "surface_energy_J_per_m2": {"r²SCAN+rVV10": 2.031, "r²SCAN": 1.789, "PBEsol": 1.626, "LDA": 1.881, "one-shot HSE06": 1.647, "spread_as_percent_of_the_main_value": 20}, "the_compound's_usual_phase": "rutile (P4₂/mnm)", "the_film's_energy_over_that_phase's_crystal_meV_per_cation": {"r²SCAN+rVV10": 489.3, "r²SCAN": 431.1, "PBEsol": 391.7, "LDA": 453.3, "one-shot HSE06": 396.9}}, "r²SCAN+rVV10_stress": {"principal_strains_percent": [-1.02, -1.25], "energy_gained_by_freeing_the_lattice_meV_per_cation": 8.1}, "levels_eV": {"the_top's_vacuum_over_the_bottom's": {"r²SCAN+rVV10": 0.0, "r²SCAN": 0.0, "PBEsol": 0.0, "LDA": 0.0}, "about_the_edges": "Against the vacuum beside each face. The film's own edges are its last filled and first empty levels, wherever in the film they lie. The crystal's edges are those of the bulk, placed by the mean potential at the middle layers' cations, so they leave out surface states and confinement.", "the_film's_own_edges": {"r²SCAN+rVV10": {"top": {"ionisation_energy": 7.92, "electron_affinity": 5.93}, "bottom": {"ionisation_energy": 7.92, "electron_affinity": 5.93}, "gap": 1.99}, "one-shot HSE06": {"top": {"ionisation_energy": 8.8, "electron_affinity": 5.62}, "bottom": {"ionisation_energy": 8.8, "electron_affinity": 5.62}, "gap": 3.18}}, "the_crystal's_edges": {"r²SCAN+rVV10": {"top": {"ionisation_energy": 7.98, "electron_affinity": 5.52}, "bottom": {"ionisation_energy": 7.98, "electron_affinity": 5.52}, "gap": 2.46}, "one-shot HSE06": {"top": {"ionisation_energy": 8.87, "electron_affinity": 5.2}, "bottom": {"ionisation_energy": 8.88, "electron_affinity": 5.2}, "gap": 3.68}}}, "r²SCAN+rVV10_structure": {"about": "Coordinations are Hoppe's effective ones, with their weighted bond lengths. An anion's charge is Bader's, with its hydrogens'. A face's anions are those down to 1.2 Å under its outer layer of cations.", "space_group_within_0.05_A": "P2_1/c", "its_cut_leaves_two_like_faces": true, "the_crystal": {"coordination": 6.0, "bond_A": 1.887, "bader_charge_e": 2.59, "anions": ["4 O on 3 cations at 1.89 Å, -1.30 e"]}, "layers_of_cations_from_the_top": {"coordination": [4.6, 6.0, 6.0, 6.0, 6.0, 4.6], "bond_A": [1.852, 1.879, 1.88, 1.88, 1.879, 1.851], "bader_charge_e": [2.46, 2.6, 2.6, 2.6, 2.6, 2.46]}, "spacings_between_them_A": [2.383, 2.44, 2.419, 2.44, 2.383], "their_changes_from_the_crystal's_percent": [-1.0, 1.4, 0.5, 1.4, -1.0], "each_face's_anions_and_any_foreign_ones_inside": {"top": ["2 O on 2 cations at 1.80 Å, -1.20 e", "2 O on 3 cations at 1.96 Å, -1.25 e"], "bottom": ["2 O on 2 cations at 1.80 Å, -1.20 e", "2 O on 3 cations at 1.96 Å, -1.25 e"]}, "cell_A": [[4.359, 0.0, 0.0], [0.0, 5.193, 0.0], [0.0, 0.0, 27.7]], "fractional_positions": {"O": "0.3156 0.7755 0.7479; 0.1785 0.2756 0.7479; 0.8066 0.7075 0.6947; 0.6874 0.2075 0.6947; 0.1932 0.9800 0.6560; 0.3008 0.4800 0.6560; 0.6907 0.9024 0.6047; 0.8032 0.4024 0.6047; 0.1876 0.6796 0.5705; 0.3064 0.1796 0.5705; 0.6899 0.6027 0.5173; 0.8040 0.1027 0.5173; 0.1899 0.3784 0.4827; 0.3040 0.8784 0.4827; 0.6876 0.3014 0.4295; 0.8064 0.8014 0.4295; 0.1907 0.0786 0.3953; 0.3032 0.5786 0.3953; 0.6933 0.0010 0.3440; 0.8007 0.5010 0.3440; 0.1874 0.7735 0.3053; 0.3066 0.2734 0.3053; 0.6784 0.7055 0.2521; 0.8156 0.2055 0.2521", "Ge": "0.0484 0.9937 0.7178; 0.4459 0.4937 0.7178; 0.9873 0.6906 0.6318; 0.5066 0.1906 0.6318; 0.0005 0.3910 0.5437; 0.4935 0.8910 0.5437; 0.5005 0.5900 0.4563; 0.9935 0.0900 0.4563; 0.4873 0.2904 0.3683; 0.0066 0.7904 0.3682; 0.9457 0.4873 0.2822; 0.5484 0.9874 0.2822"}}, "run_times": ["a crystal's r²SCAN+rVV10 relaxation in VASP, with steps from PET-MAD (6 atoms): 347 s on 16 vCPUs (AMD EPYC).", "a search of the faces with the learned potential PET-MAD, 2 runs (36 atoms): 97 to 127 s each on 16 vCPUs (AMD EPYC, Intel Xeon).", "a film's r²SCAN+rVV10 relaxation in VASP, with steps from PET-MAD, 5 runs (36 atoms): 451 to 2,126 s each on 16 vCPUs (AMD EPYC, Intel Xeon).", "relaxations with the learned potential PET-MAD (36 atoms): 37 s on 8 vCPUs (Intel Xeon).", "a film's single points in VASP, in r²SCAN+rVV10, r²SCAN, PBEsol and the LDA, with Bader's charges by critic2 (36 atoms): 782 s on 16 vCPUs (AMD EPYC).", "a film's one-shot HSE06 single point in VASP, after one in r²SCAN+rVV10 (36 atoms): 1,295 s on 16 vCPUs (AMD EPYC).", "a crystal's single points in VASP, in r²SCAN+rVV10, r²SCAN, PBEsol and the LDA, with Bader's charges by critic2 (6 atoms): 152 s on 8 vCPUs (Intel Xeon).", "a crystal's one-shot HSE06 single point in VASP, after one in r²SCAN+rVV10, 2 runs (6 atoms): 217 to 287 s each on 16 vCPUs (Intel Xeon).", "a crystal's single points in VASP, in r²SCAN+rVV10, r²SCAN, PBEsol and the LDA, with Bader's charges by critic2 (6 atoms): 267 s on 16 vCPUs (AMD EPYC)."]}